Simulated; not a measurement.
{"formula": "WMoS4", "space_group": "Cmm2", "property": "band gap", "method": {"name": "HSE06, without phonons or spin–orbit coupling, but for the values that name the coupling", "program": "our DFT code", "known_error": "In our tests on 150 semiconductors to which it gave 1 to 4 eV, HSE06 missed the measured gap by 0.3 eV on average, and was up to about 1 eV too narrow in ionic ones."}, "notes": ["HSE06's band edges were sought on its k-mesh, at points where the ground state's bands lie at or near their edges, and where its own levels pointed to a narrower gap. So a place that symmetry doesn't fix is usually taken from those bands, and is only rough.", "The change that spin–orbit coupling makes to the gap is from HSE06 made self-consistent with it.", "Coordinates of k are in the reciprocal axes of the conventional cell."], "structure": {"cell": {"a": 3.179, "b": 12.644, "c": 5.488}, "sites": [["W", "2a", 0, 0, 0], ["Mo", "2b", 0, 0.5, 0.4978], ["S", "4e", 0, 0.1233, 0.3318], ["S", "4e", 0, 0.3769, 0.833]], "relaxed_in": "r²SCAN+rVV10", "starting_structure": "a calculated one from the Open Quantum Materials Database"}, "values": {"band_gap_eV": 1.53, "gap_type": "indirect", "valence_top_at": "zone-boundary point k = (0, 1, 0)", "conduction_bottom_at": "near k = (0.34, 0, 0)", "least_direct_gap_eV": 2.18, "least_direct_gap_at": "near k = (0.34, 0, 0)", "band_gap_with_spin_orbit_eV": 1.49, "least_direct_gap_with_spin_orbit_eV": 1.99}, "measured": ["Measured on MoWS4 (alloy, P63/mmc): band gap 1.4 eV (photoluminescence at ambient conditions).", "Measured on Mo0.5W0.5S2 (alloy, P63/mmc): smallest direct gap 1.86 eV (300 K, A exciton transition energy, exciton binding not added).", "Measured on MoWS4 (alloy, P63/mmc): smallest direct gap 1.92 eV (80 K, reflectance)."], "ground_state": {"method": "r²SCAN+rVV10", "program": "our DFT code", "energy_above_hull_meV_per_atom": 3, "band_gap_eV": 1.07, "band_gap_with_spin_orbit_eV": 1.02, "magnetic_order": "none"}, "repeats": [{"of": "relaxation and ground state", "report": ["VASP relaxed WMoS₄ again in r²SCAN+rVV10, from our DFT code's structure but with its own starting spins, with VASP's own PAW files and energies of the elements. Our DFT code's values are in brackets.", "It has space group Cmm2, with a = 3.180 Å (3.179 Å), b = 12.627 Å (12.644 Å), c = 5.489 Å (5.488 Å), and no atom shifted by more than 0.002 Å within the cell.", "Formation energy: −0.955 eV per atom (−0.950).", "Volume: 18.36 Å³ per atom (18.38).", "Gap in HSE06: 1.53 eV (1.53).", "Gap in r²SCAN+rVV10: 1.06 eV (1.07).", "For the gap, VASP ran HSE06 on a coarse k-mesh. Its gap is corrected by the change in our DFT code's from that mesh to the ground state's, which is under 0.01 eV."], "run_times": {"this_calculation": ["The learned potential PET-OMat, finite-difference Hessian to precondition DFT's relaxation, 2 runs (6 atoms): 9 to 10 s each on 4 vCPUs (AMD EPYC).", "Our DFT code, HSE06 single point with band energies (6 atoms, 36 k-points, bands at 2 k-points): 9 s on 16 vCPUs (AMD EPYC)."]}}], "run_times": {"this_property": ["Our DFT code, HSE06 single point with band energies, 2 runs (6 atoms): 10 s (48 k-points, bands at 1 k-point) and 14 s (162 k-points, bands at 4 k-points) on 16 vCPUs (AMD EPYC).", "Our DFT code, HSE06+SOC single point with band energies (6 atoms, 48 k-points, bands at 1 k-point): 36 s on 16 vCPUs (AMD EPYC).", "Together these used 16 vCPU-minutes."]}}